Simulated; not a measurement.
{"formula": "In8Sn3", "space_group": "C2/m", "property": "plasma frequency and Fermi velocity", "method": {"name": "r²SCAN", "program": "The DFT code and BoltzTraP2 26.3.1", "known_error": "In our tests on 28 metals, its plasma frequencies missed the measured ones by 13% in the median and were mostly too high, most of all in the magnets Fe and FeSn, at 1.7 and 2.6 times the measured."}, "notes": ["The sums over the Fermi surface are at 300 K, without spin–orbit coupling. The plasma frequency is Drude's, unscreened. All electrons are taken to have one mean free path λ, which isn't calculated. Correlations that make electrons heavier are left out.", "The remaining notes are on the crystal's structure and ground state.", "r²SCAN puts grey tin, the reference for Sn, about 0.1 eV per atom too far below white tin, the metal (against the real difference in Mehl et al., arXiv:2010.07168). So a metal's formation energy can be about 0.1 eV too high for each Sn atom, as our fit to measured intermetallics also finds, with a wide scatter. That changes its energy above the hull only where elemental Sn is a competing phase."], "caution": "Some of these results are doubtful; see the notes after them.", "structure": {"cell": {"a": 10.237, "b": 4.458, "c": 13.722, "beta": 110.04}, "sites": [["In", "4i", 0.1802, 0, 0.2735], ["In", "4i", 0.2713, 0, 0.9083], ["In", "4i", 0.3634, 0, 0.5426], ["In", "4i", 0.4544, 0, 0.1808], ["Sn", "2a", 0, 0, 0], ["Sn", "4i", 0.0909, 0, 0.6396]], "relaxed_in": "r²SCAN", "starting_structure": "a calculated one from the Alexandria database"}, "values": {"plasma_frequency_eV": 8.33, "rms_fermi_velocity_1e5_m_per_s": 12.8, "resistivity_times_mean_free_path_1e-16_ohm_m2": 9.6, "lowest_plasma_frequency_eV": 8.13, "highest_plasma_frequency_eV": 8.5, "resistivity_times_mean_free_path_along_best_axis_1e-16_ohm_m2": 9.26, "resistivity_times_mean_free_path_along_worst_axis_1e-16_ohm_m2": 9.96}, "ground_state": {"method": "r²SCAN", "program": "dft", "energy_above_hull_meV_per_atom": 75, "magnetic_order": "none"}, "notes_on_the_results": {"notes": ["The plasma frequency is 8.50 eV along b, 8.36 along a and 8.13 normal to the ab plane, with a root mean square of 8.33. On their own k-mesh, these sums have 0.44 states per eV and atom at the Fermi level.", "The resistivity times λ is 9.26 × 10⁻¹⁶ Ω m² along b, 9.59 at 15° from a and 9.96 at 15° from the normal to the ab plane, with a harmonic mean of 9.60.", "A check of the slopes at some points suggests that the interpolation makes the plasma frequency about 4% too low.", "The remaining notes are on the crystal's structure and ground state.", "The crystal's relaxation moved far from the starting structure."]}, "run_times": {"this_property": ["r²SCAN single point with band energies, 19 runs (11 atoms, 144 k-points): from 12 s (bands at 82 k-points) to 1.7 min (bands at 1,956 k-points) on 16 vCPUs (AMD EPYC), summing to 18 min.", "BoltzTraP2, band interpolation and Boltzmann transport, 4 runs (11 atoms, 9 bands): from 16 s (614 irreducible k-points) to 27 s (1,690 irreducible k-points) on 4 vCPUs (AMD EPYC), summing to 87 s.", "BoltzTraP2, band interpolation and Boltzmann transport, 2 runs (11 atoms, 9 bands): 65 s (4,591 irreducible k-points) and 11 min (13,696 irreducible k-points) on 32 vCPUs (AMD EPYC).", "Together these used 11 vCPU-hours."]}}